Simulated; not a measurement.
{"formula": "YAgBr4", "space_group": "C2/m", "property": "spin–orbit splittings at the band edges", "method": {"name": "r²SCAN with spin–orbit coupling", "program": "dft", "known_error": "In our tests on 11 semiconductors with no atom heavier than tellurium, r²SCAN's split-off energies were typically 5% under the measured ones (in Carrier and Wei, arXiv:cond-mat/0403409), while its gaps are usually too narrow, and its spin splittings have had only one test against measurement (Sakano et al., arXiv:1205.3005)."}, "notes": ["The bands, and so the gap, were made self-consistent with spin–orbit coupling, with no atom moved.", "The crystal has an inversion, which with time reversal keeps every level twofold, so no band's spins are split.", "Coordinates of k are in the reciprocal axes of the conventional cell.", "The remaining notes are on the crystal's structure and ground state.", "r²SCAN+rVV10 puts Cu's and Ag's filled d levels too high, so such a compound's gap is typically 1 to 2 eV too narrow, and can close."], "structure": {"cell": {"a": 14.251, "b": 4.104, "c": 7.029, "beta": 118.2}, "sites": [["Ag", "2a", 0, 0, 0], ["Y", "2d", 0, 0.5, 0.5], ["Br", "4i", 0.1328, 0, 0.4846], ["Br", "4i", 0.3795, 0, 0.0559]], "relaxed_in": "r²SCAN+rVV10", "starting_structure": "a calculated one from the Alexandria database"}, "values": {"r²SCAN_gap_without_the_coupling_eV": 2.37, "r²SCAN_gap_with_the_coupling_eV": 2.36, "valence_top_at": "near k = (0.99, 0, −0.5)", "conduction_bottom_at": "zone-boundary point k = (1, 0, 0)", "valence_spin_splitting_meV": 0, "valence_spin_splitting_coefficient_α_eV_Å": 0, "conduction_spin_splitting_meV": 0, "conduction_spin_splitting_coefficient_α_eV_Å": 0}, "ground_state": {"method": "r²SCAN+rVV10", "program": "dft", "energy_above_hull_meV_per_atom": 24, "magnetic_order": "none"}, "notes_on_the_results": {"notes": ["Without the coupling, neither edge is a threefold level that lies clear of the other bands, so no split-off energy is given."]}, "run_times": {"this_property": ["r²SCAN single point, 2 runs (6 atoms): 6 s (48 k-points) and 15 s (225 k-points) on 4 vCPUs (Intel Xeon).", "r²SCAN single point with band energies, 3 runs (6 atoms, 48 k-points): from 6 s (bands at 22 k-points) to 23 s (bands at 106 k-points) on 4 vCPUs (Intel Xeon), summing to 40 s.", "r²SCAN+SOC single point with band energies (6 atoms, 48 k-points, with a search for the band edges over many further k-points): 10 s on 16 vCPUs (Intel Xeon).", "Together these used 6.7 vCPU-minutes."]}}